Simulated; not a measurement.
{"formula": "Ba5SrO6", "space_group": "C2/m", "property": "point defect", "of": {"defect": "Ni on Sr's site"}, "method": {"name": "HSE06 supercell at one k-point, with the atoms held where r²SCAN left them after a search in PBEsol, and corrected for its size", "program": "VASP 6.6.1, with our DFT code for the band gap and the permittivities, and pydefect 0.10.1 for the correction", "known_error": "Twelve levels of V to Ni in five semiconductors, none an oxide or halide, lay 0.2 eV too near the valence band on average and up to 0.75."}, "notes": ["Charges from +2 to −2 were calculated, in a supercell of 48 atoms whose images lie 10.3 Å apart. There, at one mean-value k-point, away from Γ, VASP relaxed 28 defect structures with PBEsol, and then, with r²SCAN, the best at each charge that the defect held. A relaxation stops, often at its first step in the second functional, once it is predicted to gain under 4 meV more in the first or 8 meV in the second, and that gain is counted. One that runs out of steps may have up to 50 meV left. The size correction (after Kumagai and Oba) uses a static permittivity of 47 to 50 by axis.", "VASP then ran HSE06 on five of the defect's structures and on the perfect cell, with the atoms held. Those are the states that were stable in r²SCAN or might become so, with any other spin that lay lowest in PBEsol but that neither of the two could hold, and the hybrid hasn't tested any other charge. The valence-band top is the perfect cell's highest level, moved by r²SCAN's step from its k-point to the true top, and the gap of 3.5 eV is HSE06's by our DFT code.", "Where Ni has a partly filled d or f shell, its levels are less sure, since its structures and spins come from semilocal functionals, and a hybrid too can misplace such a shell.", "An electron that might trap itself beside it wasn't sought. Only the nearest neighbours are listed, so longer bonds may be left out.", "The remaining notes are on the crystal's structure and ground state.", "The gap in r²SCAN is typically 20 to 30% too narrow, by our tests."], "caution": "Some of these results are doubtful; see the notes after them.", "structure": {"cell": {"a": 6.717, "b": 11.636, "c": 6.706, "beta": 109.49}, "sites": [["Ba", "2a", 0, 0, 0], ["Ba", "4g", 0, 0.3355, 0], ["Ba", "4h", 0, 0.1672, 0.5], ["Sr", "2d", 0, 0.5, 0.5], ["O", "4i", 0.2611, 0, 0.7452], ["O", "8j", 0.2415, 0.3398, 0.7439]], "relaxed_in": "r²SCAN", "starting_structure": "a calculated one from the Alexandria database"}, "values": {"host_band_gap_eV": 3.48, "stable_charges": [1, 0, -1], "transition_levels": [{"charges": "+1/0", "above_valence_band_eV": 0.43, "below_conduction_band_eV": 3.05}, {"charges": "0/-1", "above_valence_band_eV": 2.45, "below_conduction_band_eV": 1.03}]}, "ground_state": {"method": "r²SCAN", "program": "our DFT code", "energy_above_hull_meV_per_atom": 13, "magnetic_order": "none"}, "notes_on_the_results": {"notes": ["As the Fermi level rises through the gap, the defect's charge goes from +1 to 0, then −1. (+1/0) lies 0.43 eV above the valence-band top and 3.05 eV below the conduction-band bottom. (0/−1) lies 2.45 eV above the valence-band top and 1.03 eV below the conduction-band bottom.", "Counting from the valence-band top, the study from r²SCAN's energies, in the same gap, has (+2/+1) at 0.35 eV; (+1/0) at 0.92 eV; (0/−1) at 2.41 eV; (−1/−2) at 3.15 eV.", "At a charge of 0, with two unpaired electrons and 85% of the atoms' spin on one Ni, it has 3 O at 1.91 Å, where Sr had 6 O at 2.65 Å (of which 3 O are now 3.72 Å away), and lies 1.0 Å off the site. At a charge of −1, with one unpaired electron and 91% of the atoms' spin on one Ni, it has 2 O at 1.83 Å, where Sr had 6 O at 2.65 Å (of which 4 O are now 3.33 to 4.08 Å away), and lies 1.3 Å off the site. At a charge of +1, with three unpaired electrons and 65% of the atoms' spin on one Ni, it has 3 O at 1.77 to 1.83 Å, where Sr had 6 O at 2.65 Å (of which 3 O are now 3.65 to 3.68 Å away), and lies 1.0 Å off the site.", "HSE06 often makes so wide a gap too narrow, by a few tenths of an eV or, in the widest, by over 2 eV, so levels may lie further from one edge or both than is given, and one just inside the true gap may be missed."]}, "run_times": {"this_property": ["Our DFT code, r²SCAN single point (12 atoms, 36 k-points): 8 s on 4 vCPUs (Intel Xeon 6975P-C).", "Our DFT code, HSE06 single point with band energies (12 atoms, 36 k-points, bands at 1 k-point): 40 s on 16 vCPUs (AMD EPYC).", "Our DFT code, r²SCAN single point with band energies (12 atoms, 100 k-points, bands at 4 k-points): 15 s on 4 vCPUs (Intel Xeon Platinum 8124M).", "Our DFT code, r²SCAN DFPT Γ-point phonons, permittivity and Born charges with their ground state (12 atoms, 4×4×4 k-mesh, further k-points of its own for the field's response): 95 s on 4 vCPUs (Intel Xeon 6975P-C).", "pydefect, finite-size charge corrections, 32 runs: 2 to 3 s each on 4 vCPUs (AMD EPYC), summing to 65 s.", "Its runs, timed or not, include those on the perfect crystal, and the semilocal search for the defect's structures."]}}